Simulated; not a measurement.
{"formula": "NH4Al(CO3)(OH)2", "space_group": "Pnma", "property": "relaxed structure and formation energy", "method": {"name": "r²SCAN+rVV10", "program": "dft", "known_error": "On molecular and organic crystals with hydrogen in our tests, none with a Hubbard U, it put 14 formation energies 0.1 eV per atom below their measured enthalpies, and made volumes 5% too small, on average. Its competing phases and elements may have used any of our builds. Put on one zero, their energies agreed within 0.13 meV per atom in nine of ten, but about one magnetic run in fifty ended in another state."}, "notes": ["A learned potential took the relaxation's first steps, and DFT finished it. No distortion of lower symmetry was looked for, except any that an order of spins or orbitals brings, so the crystal may be unstable against one.", "The hull is built from a list of measured and predicted phases of these elements, in the same method. Most of those were relaxed by a learned potential and then loosely by DFT, which in a few left the potential's cell as it was.", "The formation energy leaves out zero-point energy, which matters with so much hydrogen, and in our tests those of compounds rich in N–H bonds lay 0.06 to 0.19 eV per atom below their measured enthalpies.", "A label such as H1 counts that element's sites, in the structure's order.", "The formation energy is relative to N₂ molecules, H₂ molecules, fcc Al, graphite and O₂ molecules.", "Our list of phases has no other structure of this formula, so none was compared.", "The gap in r²SCAN+rVV10 is typically 20 to 30% too narrow, by our tests."], "values": {"formation_energy_eV_per_atom": -1.428, "energy_above_hull_meV_per_atom": 0, "cohesive_energy_eV_per_atom": 4.61, "band_gap_eV": 5.98, "gap_is_direct": true, "least_direct_gap_eV": 5.98, "density_g_per_cm3": 2.11, "volume_Å3_per_atom": 7.83, "magnetic_order": "none", "dimensions_of_bonding": 1, "is_polar": false, "nearest_neighbours_Å": {"H–O": 0.97, "N–H": 1.03, "C–O": 1.27, "Al–O": 1.87}, "neighbours": {"N": "4 H (2 at 1.03 and 2 at 1.04 Å)", "H1, H2 and H3": "1 N at 1.03 to 1.04 Å, facing 1 O at 1.77 to 1.87 Å (N–H···O 163 to 176°)", "H4": "1 O at 0.97 Å, facing 1 O at 1.85 Å (O–H···O 164°)", "Al": "6 O (1 at 1.87, 4 at 1.90 and 1 at 1.91 Å) [AlO₆ octahedron, angles 82 to 98°]", "C": "3 O (1 at 1.27, 1 at 1.29 and 1 at 1.30 Å)", "O1 and O3": "1 C at 1.29 to 1.30 Å and 1 Al at 1.87 to 1.91 Å (C–O–Al 128 to 130°)", "O2": "1 C at 1.27 Å", "O4": "1 H at 0.97 Å and 2 Al at 1.90 Å (Al–O–Al 97°)"}, "shortest_distances_of_other_pairs_Å": {"Al–Al": 2.85}, "lowest_mixture_of_other_formulas": [{"formula": "NH4HCO3", "space_group": "Pccn", "share_of_atoms": 0.714, "formation_energy_eV_per_atom": -0.965, "structure_is_from": "the Materials Project"}, {"formula": "AlO(OH)", "space_group": "Pnma", "share_of_atoms": 0.286, "formation_energy_eV_per_atom": -2.55, "structure_is_from": "the Materials Project"}], "energy_above_that_mixture_meV_per_atom": -10}, "structure": {"cell": {"a": 5.7, "b": 6.488, "c": 11.863}, "sites": [["N", "4c", 0.2324, 0.25, 0.1041], ["H", "4c", 0.0561, 0.25, 0.0833], ["H", "4c", 0.334, 0.25, 0.0323], ["H", "8d", 0.2334, 0.6225, 0.6541], ["H", "8d", 0.2384, 0.5279, 0.8338], ["Al", "4c", 0.484, 0.25, 0.7504], ["C", "4c", 0.2375, 0.25, 0.5387], ["O", "4c", 0.0373, 0.25, 0.5911], ["O", "4c", 0.2424, 0.25, 0.4317], ["O", "4c", 0.4313, 0.25, 0.5945], ["O", "8d", 0.2337, 0.058, 0.7664]], "relaxed_in": "r²SCAN+rVV10", "before_relaxation": {"source": "a calculated one from the Materials Cloud three-dimensional crystals database, as copied in the data set Massive Atomic Diversity", "space_group": "Pnma", "cell": {"a": 5.735, "b": 6.578, "c": 11.68}, "sites": [["N", "4c", 0.2355, 0.25, 0.1086], ["H", "4c", 0.0594, 0.25, 0.0845], ["H", "4c", 0.3428, 0.25, 0.0365], ["H", "8d", 0.2351, 0.6215, 0.6605], ["H", "8d", 0.2392, 0.5307, 0.8348], ["Al", "4c", 0.4865, 0.25, 0.7512], ["C", "4c", 0.2417, 0.25, 0.5352], ["O", "4c", 0.0405, 0.25, 0.5869], ["O", "4c", 0.2499, 0.25, 0.4256], ["O", "4c", 0.4337, 0.25, 0.5925], ["O", "8d", 0.2363, 0.0599, 0.7668]]}}, "notes_on_the_results": {"notes": ["Through its 6 O, Al shares edges with 2 Al, and corners with 2 C. Through its 3 O, C shares corners with 2 Al. That count leaves out N.", "The strongest bonds, judged by their lengths, form chains and separate NH₄ groups, and the shortest contact between those is H–O at 1.77 Å. Between atoms other than H it is N–O at 2.78 Å.", "No moments survive from a start with parallel spins.", "The band gap is direct, at Γ."]}, "run_times": {"relaxation_and_ground_state": ["The learned potential PET-MAD, first guess at the structure, which DFT may not use (56 atoms): 22 s on 4 vCPUs (AMD EPYC).", "r²SCAN+rVV10 single point (56 atoms, 24 k-points, spin-polarised): 11 s on 16 vCPUs (AMD EPYC).", "r²SCAN+rVV10 relaxation, 2 runs (56 atoms): 14 s (100 k-points, 2 steps) and 22 s (24 k-points, 10 steps) on 16 vCPUs (AMD EPYC).", "r²SCAN+rVV10 single point with band energies, 2 runs (56 atoms, 24 k-points): 8 s (bands at 4 k-points) and 15 s (bands at 47 k-points) on 16 vCPUs (AMD EPYC).", "Together these used 20 vCPU-minutes."]}}